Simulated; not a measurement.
{"subject": "Diffusion of one Cu adatom on Al(111) with Ag in a quarter of its top layer", "series": ["Adatoms on Al(111) with Ag in a quarter of its top layer, in which the adatom changes", "Cu adatoms on Al(111), with a solute in a quarter of its top layer, in which the solute changes"], "substrate": "The cell has Ag₄Al₆₀ and one adatom, in 11.28 × 11.28 Å at 60°, and is 22.4 Å high. It was cut from the fcc crystal (a = 3.990 Å in r²SCAN+rVV10), with close-packed rows along x, and its lowest 32 atoms are held. The added element's arrangement is a chosen model, p(2×2), and wasn't compared with others, such as mixed, clustered or misfitted ones. The clean slab was relaxed in each semilocal method, also from one random shake, which found nothing lower by over 0.02 eV. No other reconstruction was tried, whatever the real face does.", "method": {"r²SCAN+rVV10": "Plane-wave PAW in the DFT code, with a cutoff of 450 eV (the middle of a smooth one), 3 × 3 k-points centred on Γ, Gaussian smearing of 0.15 eV extrapolated to zero, and a dipole correction. Sites and saddles were run without spin, unless a test of each found a lower magnetic state. Each site and saddle is converged to 0.03 eV/Å on DFT's own forces, and each saddle's DFT curvature along its path is negative or nearly zero, unless a doubt says otherwise. Forces had an SCF tolerance of 1e-6 eV an atom, which is looser than the default. Each energy had the default, and the program's search for lower electronic states.", "PBEsol": "Converged in the same way at its own lattice constant (+0.6%), with a cutoff of 420 eV. Its points began at r²SCAN+rVV10's, and it had no search of its own for other sites or paths.", "RPBE": "Converged in the same way at its own lattice constant (+1.9%), with a cutoff of 420 eV. Its points began at r²SCAN+rVV10's, and it had no search of its own for other sites or paths.", "search": "The learned potential PET-MAD-S v1.6.0, corrected to this case's 31 r²SCAN+rVV10 points, proposed the structures. From 9 unlike places it found 3 sites and traced 3 paths between sites, and 6 exchanges with one surface atom, of which DFT followed the lowest if it came within about 0.6 eV of the hops. Every energy here is DFT's, but which sites a saddle joins, and the stability of each point in other directions, rest on that corrected potential.", "left_out": "The energies have no zero-point or thermal part, and no spin–orbit coupling. The cell is neutral, and the surface has no defects but those named."}, "known_errors": ["No measurement on a strained, capped, alloyed or partly covered metal was compared. Against 87 measured barriers on flat faces, mostly of metals, r²SCAN+rVV10's median error is 26% (0.08 eV), more often too high than too low, which misses our mark of 20%. Between cases that share an adatom or a substrate and differ by over 0.1 eV, it has the right order in 169 of 186 pairs, with a mean error of 47% of the mean difference. The measurements have errors too, and those of different laboratories sometimes differ severalfold. On the 67 that all three have, the median errors are 25% in r²SCAN+rVV10, 26% in PBEsol and 19% in RPBE.", "Against 26 measured adsorption energies of metal atoms, nearly all on metals, r²SCAN+rVV10's median error is 26% (0.53 eV; always guessing the measured median gives 15%), and it binds too strongly in 21. That misses our mark of 10%.", "A harder search from other starts, begun on another potential, was made for 24 random cases of this sort. It changed none of 31 barriers by over 0.03 eV, and 2 more had a value in only one of the searches. Rearranged structures are only met by chance, and it met one over 0.1 eV below the usual search's lowest in 1 of those cases. In one its lowest site was 1.6 eV (20%) higher.", "In 15 random cases on flat metals, two more layers with a finer k-mesh and more vacuum changed barriers by a mean of 0.01 eV (2% of their mean size) and at most 0.03 eV, and adsorption energies by a mean of 0.04 eV (1% or less of their mean size) and at most 0.14 eV. In 1 case the larger cell gave no barrier. In one more the two cells' lowest sites were unlike structures, 2.8 eV apart.", "In 11 random cases on flat metals, a wider cell changed barriers by a mean of 0.01 eV (3% of their mean size) and at most 0.07 eV, and adsorption energies by a mean of 0.04 eV (1% of their mean size) and at most 0.11 eV. In one more the two cells' lowest sites were unlike structures, 1.1 eV apart."], "meanings": "An adsorption energy is from the clean slab and the free atom, and is negative where the atom binds. A barrier for hopping is the highest saddle on the lowest route that was found from the adatom's lowest site to a copy of it, less that site's energy. A structure counts as rearranged, and not as a site, if an atom of the slab has left its place, or if the adatom lies over 2 Å below where it would touch the slab from above (by covalent radii). In an exchange the adatom takes a surface atom's place, and that atom becomes the adatom. Its barrier also counts from the lowest site.", "energies_eV": {"barrier for hopping, in the easiest direction": {"r²SCAN+rVV10": 0.274, "PBEsol": 0.212, "RPBE": 0.31}, "barrier for exchange with a surface atom": {"r²SCAN+rVV10": 0.489, "PBEsol": 0.514, "RPBE": 0.448}, "adsorption energy": {"r²SCAN+rVV10": -3.008, "PBEsol": -3.046, "RPBE": -2.351}}, "agreement_between_methods": ["The barrier for hopping spans 0.098 eV among these 3 methods, or 37% of their mean size.", "The adsorption energy spans 0.695 eV among these 3 methods, or 25% of their mean size.", "Of the easiest hop and exchange, the easiest hop is lower in r²SCAN+rVV10, PBEsol and RPBE.", "They agree on the sign of each energy that more than one of them gives."], "rates_per_second": {"about": "At 25, 100, 250 and 400 °C, for crossing one copy of that saddle from the site that its barrier counts from, by transition-state theory with no tunnelling or recrossing. Every method takes r²SCAN+rVV10's prefactors, which treat the adatom alone, on a held slab, as a quantum harmonic oscillator. The prefactors haven't been checked against measurements, and an error of 0.1 eV in a barrier changes a rate 49-fold at 25 °C and 5.6-fold at 400 °C.", "hopping, in the easiest direction": {"prefactor": "2.8e12, 2.8e12, 2.7e12, 2.7e12 (from vibrations of 3.3, 3.3 and 5.1 THz at the site, and 4.2 and 4.9 THz across the saddle)", "r²SCAN+rVV10": "6.4e7, 5.5e8, 6.3e9, 2.4e10", "PBEsol": "7.2e8, 3.8e9, 2.5e10, 7.1e10", "RPBE": "1.6e7, 1.8e8, 2.8e9, 1.3e10", "fastest_over_slowest": "45, 21, 8.8, 5.4"}, "exchange with a surface atom": {"prefactor": "2.8e12, 2.8e12, 2.7e12, 2.7e12 (assumed to be that for hopping in the easiest direction, so these rates may be tenfold off or more)", "r²SCAN+rVV10": "1.5e4, 6.8e5, 5.3e7, 6.0e8", "PBEsol": "5.7e3, 3.1e5, 3.1e7, 3.9e8", "RPBE": "7.4e4, 2.4e6, 1.3e8, 1.2e9", "fastest_over_slowest": "13, 7.8, 4.3, 3.1"}}, "routes_in_r²SCAN+rVV10": {"barrier for hopping, in the easiest direction": "Routes of this height span the whole plane. On the corrected potential one of them has 3 moves, of 2.2, 1.4 and 2.2 Å, and advances by (-2.8, 4.9) Å.", "barrier for exchange with a surface atom": "On the corrected potential the Al atom that is pushed out ends 2.4 Å from where the adatom was."}, "sites_and_saddles_in_r²SCAN+rVV10": {"lowest site": {"place": "an hcp hollow (above an atom of the second layer)", "nearest_neighbours_A": "3 Al at 2.38", "height_over_the_clean_slab's_outermost_atom_A": 1.65, "most_displaced_atom_of_the_slab": "Al, by 0.10 Å", "adatom's_Hirshfeld_moment_muB": 0.0, "change_in_the_work_function_eV": -0.07, "atoms_around_the_adatom_A": "Cu 0.00 0.00 0.00; Al -1.47 0.85 -1.67; Al 1.47 0.85 -1.67; Al 0.00 -1.70 -1.67; Ag 0.00 3.29 -1.64; Ag 2.85 -1.65 -1.64; Ag -2.85 -1.65 -1.64; Al 0.00 0.00 -3.96"}, "saddle of the hop": {"energy_over_the_lowest_site_eV": 0.274, "place": "0.3 Å from a bridge", "nearest_neighbours_A": "1 Al at 2.31, 1 Ag at 2.49, 1 Al at 2.52", "height_over_the_clean_slab's_outermost_atom_A": 1.58, "most_displaced_atom_of_the_slab": "Ag, by 0.33 Å", "adatom's_Hirshfeld_moment_muB": 0.0, "change_in_the_work_function_eV": -0.07, "adatom's_rough_share_of_the_motion_along_the_path": 0.73, "atoms_around_the_adatom_A": "Cu 0.00 0.00 0.00; Al -1.55 -0.30 -1.69; Ag 1.85 -0.34 -1.63; Al 0.09 2.05 -1.46; Al 0.10 -2.59 -1.48; Al -2.75 2.18 -1.64; Al 2.97 2.17 -1.66; Al 0.10 -1.11 -3.90"}, "saddle of the exchange": {"energy_over_the_lowest_site_eV": 0.489, "nearest_neighbours_A": "1 Al at 2.27, 2 Al at 2.35", "height_over_the_clean_slab's_outermost_atom_A": 1.37, "most_displaced_atom_of_the_slab": "Al, by 1.55 Å, with its neighbours 1 Cu at 2.27 Å", "adatom's_Hirshfeld_moment_muB": 0.0, "change_in_the_work_function_eV": 0.05, "adatom's_rough_share_of_the_motion_along_the_path": 0.35, "atoms_around_the_adatom_A": "Cu 0.00 0.00 0.00; Al 0.01 -2.27 -0.14; Al -1.44 1.13 -1.47; Al 1.44 1.13 -1.46; Ag -2.55 -1.43 -1.28; Ag 2.56 -1.43 -1.28; Al 0.00 0.18 -3.73; Ag 0.00 3.61 -1.41"}, "end of the exchange": {"nearest_neighbours_A": "1 Al at 2.44, 1 Al at 2.48, 1 Al at 2.56, 1 Al at 2.57, 1 Al at 2.61, 1 Al at 2.62, 1 Ag at 2.80, 1 Al at 2.85, 1 Ag at 2.90", "height_over_the_clean_slab's_outermost_atom_A": -0.44, "most_displaced_atom_of_the_slab": "Al, by 2.01 Å, with its neighbours 1 Cu at 2.44, 1 Al at 2.70, 1 Al at 2.88, 1 Ag at 2.91 Å", "place": "in the place of the atom that it pushed out", "adatom's_Hirshfeld_moment_muB": 0.0, "change_in_the_work_function_eV": 0.13, "atoms_around_the_adatom_A": "Cu 0.00 0.00 0.00; Al -0.53 -1.01 2.16; Al -0.10 1.44 -2.01; Al 1.30 -1.02 -1.95; Al 1.30 2.19 0.33; Al -1.49 -1.03 -1.88; Al -1.48 2.14 0.35; Ag 2.76 -0.21 0.43; Al 1.21 -2.54 0.44; Ag -2.83 -0.29 0.53; Al -1.58 -2.78 0.42; Al 2.74 1.41 -1.97; Al -2.92 1.40 -1.95; Al -0.11 -3.48 -1.93"}, "other site 1": {"energy_over_the_lowest_site_eV": 0.011, "place": "an fcc hollow (above no atom of the second layer)", "nearest_neighbours_A": "3 Al at 2.39", "height_over_the_clean_slab's_outermost_atom_A": 1.64, "most_displaced_atom_of_the_slab": "Al, by 0.09 Å", "adatom's_Hirshfeld_moment_muB": 0.0, "change_in_the_work_function_eV": -0.09, "atoms_around_the_adatom_A": "Cu 0.00 0.00 0.00; Al -1.49 -0.86 -1.66; Al 0.00 1.72 -1.66; Al 1.49 -0.86 -1.66; Ag 2.84 1.64 -1.64; Ag 0.00 -3.27 -1.64; Ag -2.84 1.64 -1.64"}, "other site 2": {"energy_over_the_lowest_site_eV": 0.259, "place": "a bridge", "nearest_neighbours_A": "1 Al at 2.30, 1 Ag at 2.48, 1 Al at 2.61", "height_over_the_clean_slab's_outermost_atom_A": 1.53, "most_displaced_atom_of_the_slab": "Ag, by 0.37 Å", "adatom's_Hirshfeld_moment_muB": 0.0, "change_in_the_work_function_eV": -0.04, "atoms_around_the_adatom_A": "Cu 0.00 0.00 0.00; Al -1.60 0.09 -1.65; Ag 1.87 0.07 -1.62; Al 0.08 -2.21 -1.38; Al 0.09 2.33 -1.40; Al 0.09 -0.75 -3.83; Al -2.79 -2.41 -1.61; Al -2.76 2.56 -1.60; Al 2.95 -2.41 -1.61"}}, "clean_surface": {"work_function_eV": {"r²SCAN+rVV10": 4.12, "PBEsol": 4.1, "RPBE": 3.95}, "top_layer's_d_band_centre_from_the_Fermi_level_eV": {"r²SCAN+rVV10": {"Ag": -5.3}}}, "free_atom": {"moment_muB": {"r²SCAN+rVV10": 1.0, "PBEsol": 1.0, "RPBE": 1.0}}, "run_times": ["r²SCAN+rVV10 relaxation of a bulk metal in the DFT code (1 atoms): 7 s on 8 vCPUs (AMD EPYC).", "r²SCAN+rVV10 relaxation of a clean slab (64 atoms): 106 s on 16 vCPUs (AMD EPYC).", "search for sites and paths on the learned potential PET-MAD-S v1.6.0 (65 atoms): 332 s on 8 vCPUs (Intel Xeon).", "r²SCAN+rVV10 single points that steer the search in the DFT code, 5 runs (65 atoms): 14 to 25 s each on one H100.", "search for sites and paths on the learned potential PET-MAD-S v1.6.0, corrected to the DFT points so far, 4 runs (65 atoms): 342 to 487 s each on 8 vCPUs (AMD EPYC, Intel Xeon).", "r²SCAN+rVV10 points that settle a minimum, and its search for lower states, in the DFT code, 4 runs (65 atoms): 28 to 41 s each on one H100.", "r²SCAN+rVV10 points that settle a saddle, and its search for lower states, in the DFT code, 3 runs (65 atoms): 29 s each on one H100.", "r²SCAN+rVV10 single point of a clean slab, with the search for lower states, in the DFT code (64 atoms): 241 s on 16 vCPUs (AMD EPYC 9755).", "r²SCAN+rVV10 states of a free atom in the DFT code (1 atoms): 31 s on 8 vCPUs (AMD EPYC).", "r²SCAN+rVV10 single points for the adatom's vibrations in the DFT code, 2 runs (65 atoms): 17 s each on one H100.", "PBEsol relaxation of a bulk metal in the DFT code (1 atoms): 5 s on 8 vCPUs (AMD EPYC).", "PBEsol relaxation of a clean slab, 2 runs (64 atoms): 19 to 234 s each on 16 vCPUs (AMD EPYC, Intel Xeon).", "PBEsol single point of a clean slab, with the search for lower states, in the DFT code (64 atoms): 119 s on 16 vCPUs (AMD EPYC 9755).", "PBEsol states of a free atom in the DFT code (1 atoms): 11 s on 8 vCPUs (AMD EPYC).", "PBEsol points that settle a minimum, and its search for lower states, in the DFT code, 3 runs (65 atoms): 21 to 35 s each on one H100.", "PBEsol points that settle a saddle, and its search for lower states, in the DFT code, 3 runs (65 atoms): 25 to 36 s each on one H100.", "RPBE relaxation of a bulk metal in the DFT code (1 atoms): 6 s on 8 vCPUs (AMD EPYC).", "RPBE relaxation of a clean slab, 2 runs (64 atoms): 39 to 55 s each on 16 vCPUs (AMD EPYC, Intel Xeon).", "RPBE single point of a clean slab, with the search for lower states, in the DFT code (64 atoms): 127 s on 16 vCPUs (AMD EPYC 9755).", "RPBE states of a free atom in the DFT code (1 atoms): 11 s on 8 vCPUs (AMD EPYC).", "RPBE points that settle a minimum, and its search for lower states, in the DFT code, 3 runs (65 atoms): 21 to 44 s each on one H100.", "RPBE points that settle a saddle, and its search for lower states, in the DFT code, 3 runs (65 atoms): 30 to 31 s each on one H100."]}